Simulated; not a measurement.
{"formula": "IrSbTe", "space_group": "P2_13", "property": "point defect", "of": {"defect": "I on Te's site"}, "method": {"name": "r²SCAN supercell at one k-point, searched from several starting structures in PBEsol, corrected for its size, and set against HSE06's band edges", "program": "VASP 6.6.1, with our DFT code for the band edges and the permittivity, and pydefect 0.10.1 for the correction", "known_error": "Twenty donors' levels were 0.15 eV from measured ones on average, but the seven deeper than 0.1 eV were 0.4 off and the worst 1.4; formation energies were 0.5 eV off for Schottky and Frenkel pairs, nearly all in halides, and a like calculation of neutral oxygen vacancies was 0.8 eV off."}, "notes": ["Charges from +1 to −1 were calculated, in a supercell of 48 atoms whose images lie 11.2 Å apart. There, at one mean-value k-point, away from Γ, VASP relaxed eight defect structures with PBEsol, and then, with r²SCAN, the best at each charge that the defect held. A relaxation stops, often at its first step in the second functional, once it is predicted to gain under 4 meV more in the first or 8 meV in the second, and that gain is counted. One that runs out of steps may have up to 50 meV left. The size correction (after Kumagai and Oba) uses a static permittivity of 23.", "I₂ is taken as no richer than at 1000 K and 1 bar, and all else is at 0 K.", "Only the nearest neighbours are listed, so longer bonds may be left out."], "caution": "Some of these results are doubtful; see the notes after them.", "values": {"host_band_gap_eV": 1.26, "stable_charges": [1, 0], "further_charges_may_be_stable": true, "transition_levels": [{"charges": "+1/0", "above_valence_band_eV": 1.23, "below_conduction_band_eV": 0.03, "kind": "shallow donor"}], "formation_energy_with_fermi_level_at_valence_band_top_eV": {"+1": 0.74, "0": 1.97}, "formation_energy_with_fermi_level_in_mid_gap_eV": 1.37, "growth_for_these_energies": {"favours_the_defect": "most", "chemical_potentials_from_elements_at_0_K_eV": {"I": -1.06, "Te": -0.79}, "in_equilibrium_with": ["I₂ gas at 1000 K and 1 bar", "elemental Ir", "solid IrSb₂ from the Materials Project"]}}, "structure": {"cell": {"a": 6.448}, "sites": [["Ir", "4a", 0.0021, 0.0021, 0.0021], ["Sb", "4a", 0.6268, 0.6268, 0.6268], ["Te", "4a", 0.3749, 0.3749, 0.3749]], "relaxed_in": "r²SCAN", "starting_structure": "a calculated one from the Materials Project"}, "ground_state": {"method": "r²SCAN", "program": "our DFT code", "energy_above_hull_meV_per_atom": 0, "magnetic_order": "none"}, "notes_on_the_results": {"notes": ["Aligned by the mean electrostatic potential, HSE06's valence-band top lies 0.24 eV below r²SCAN's, and its conduction-band bottom 0.09 eV above r²SCAN's, whose gap is 0.93 eV with the supercell's settings. These values leave out spin–orbit coupling, which narrows the ground state's gap by 0.03 eV. Unless it is said below, a deep level stays put while those edges move, so its depth changes by that edge's shift.", "The level (+1/0) is shallow: no deeper state of its electron was found by a search that began in PBEsol, and a hydrogen-like model with a calculated band mass of 1.1 free-electron masses binds it by roughly 0.028 eV.", "At a charge of +1, it has 3 Ir at 2.71 Å and 1 Sb at 2.92 Å, where Te had 3 Ir at 2.69 Å and 1 Sb at 2.81 Å.", "This method can miss carriers that trap themselves on low-spin Co in its oxides, so it may miss one on Ir here, and a shallow level may in truth be deep. At a charge of −1 the extra electrons spread widely from each of the search's usual starting structures that settled in PBEsol, whose conduction band lies too low. So four distorted starting structures were relaxed again at a k-point where that band lies 0.11 eV higher. None gave a settled structure with those electrons localised in the gap. A DX centre isn't ruled out.", "Another form of this crystal is 4 meV per atom lower, so this one may be unstable to a distortion that this supercell can't hold.", "The remaining notes are on the crystal's structure and ground state.", "Without spin–orbit coupling, a narrow gap in r²SCAN of a compound of Sb, Te, Hg or Tl can be too wide as well as too narrow."]}, "run_times": {"this_property": ["Our DFT code, r²SCAN single point (12 atoms, 32 k-points): 9 s on 4 vCPUs (AMD EPYC).", "Our DFT code, HSE06 single point with band energies (12 atoms, 54 k-points, bands at 3 k-points): 92 s on 16 vCPUs (AMD EPYC).", "Our DFT code, r²SCAN single point with band energies (12 atoms, 5×5×5 k-mesh, bands at 4 k-points): 13 s on 4 vCPUs (AMD EPYC).", "Our DFT code, r²SCAN DFPT Γ-point phonons, permittivity and Born charges with their ground state (12 atoms, 5×5×5 k-mesh, further k-points of its own for the field's response): 53 s on 16 vCPUs (AMD EPYC).", "pydefect, finite-size charge corrections, 7 runs: 2 to 3 s each on 4 vCPUs (AMD EPYC), summing to 20 s.", "Its runs, timed or not, include those on the perfect crystal, and any on an element, but not those behind its hull of competing phases."]}}